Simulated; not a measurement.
{"formula": "Rb2S2", "space_group": "P-62m", "property": "effective masses", "method": {"name": "r²SCAN+rVV10 without spin–orbit coupling or phonons, as the bare bands' conductivity masses, averaged over each edge's carriers at 300 K", "program": "The DFT code and BoltzTraP2 26.3.1", "known_error": "We have no test on bands as narrow as its holes', whose masses depend strongly on the functional, and whose real carriers often hop as small polarons, while in our tests the electrons' masses of 12 semiconductors were 8% off HSE06's."}, "notes": ["A carrier's mass is the harmonic mean over directions.", "The distance to the next band is the least at one k-point, among the states within 0.1 eV of the edge.", "Spin–orbit coupling splits a degenerate valence top, and can make the holes' density-of-states mass lighter.", "The remaining notes are on the crystal's structure and ground state.", "The gap in r²SCAN+rVV10 is typically 20 to 30% too narrow, by our tests."], "values": {"electron_mass_mₑ": 0.54, "electron_masses_by_direction_mₑ": {"in the ab plane": 1.4, "along c": 0.24}, "electron_density_of_states_mass_mₑ": 0.74, "effective_density_of_conduction_states_at_300_K_per_cm3": 1.6e+19, "conduction_bottom_at": "A", "distance_to_the_next_conduction_band_eV": 0.26, "hole_mass_mₑ": 4.3, "hole_masses_by_direction_mₑ": {"in the ab plane": 17, "along c": 1.7}, "hole_density_of_states_mass_mₑ": 8.3, "effective_density_of_valence_states_at_300_K_per_cm3": 6e+20, "valence_top_at": "Γ", "distance_to_the_next_valence_band_eV": 0.0}, "structure": {"cell": {"a": 8.855, "c": 5.981}, "sites": [["Rb", "3f", 0.3054, 0, 0], ["Rb", "3g", 0.6408, 0, 0.5], ["S", "2e", 0, 0, 0.3228], ["S", "4h", "1/3", "2/3", 0.1786]], "relaxed_in": "r²SCAN+rVV10", "starting_structure": "a calculated one from the Materials Project"}, "ground_state": {"method": "r²SCAN+rVV10", "program": "dft", "energy_above_hull_meV_per_atom": 0, "magnetic_order": "none"}, "notes_on_the_results": {"notes": ["Two bands meet at the valence top."]}, "run_times": {"this_property": ["r²SCAN+rVV10 single point with band energies (12 atoms, 36 k-points, bands at 20 k-points): 16 s on 4 vCPUs (AMD EPYC).", "r²SCAN+rVV10 single point with band energies, 5 runs (12 atoms, 36 k-points): from 11 s (bands at 75 k-points) to 28 s (bands at 120 k-points) on 16 vCPUs, summing to 1.7 min.", "BoltzTraP2, band interpolation and Boltzmann transport (12 atoms, 9 bands, 332 irreducible k-points): 15 s on 4 vCPUs (AMD EPYC).", "Together these used 30 vCPU-minutes."]}}